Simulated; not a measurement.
{"formula": "LaRu3Si2", "space_group": "P6/mmm", "property": "optical response and colour of a metal", "method": {"name": "r²SCAN", "program": "dft", "known_error": "In our tests on 21 metals, its reflectance near 633 nm missed the measured one by 4 percentage points in the median, but by 19 to 28 in copper, TiN and AuAl₂, and in an earlier test by 38 in VN."}, "notes": ["The spectrum is that of independent particles, without local fields or spin–orbit coupling. The free electrons' damping isn't calculated, but taken as 0.1 eV. The transitions between bands are smeared by 0.1 eV, and their lifetimes, which would smooth peaks and dips, are left out.", "A reflectance is a flat surface's at normal incidence, and the colour is that of its mirror reflection in daylight. They and ε are means over polarisations. The film is free-standing and has that mean ε, and the sunlight is AM1.5G. The sphere is far smaller than the wavelength, and a value for a range is a mean over photon energy. The dip is the lowest clear local minimum from 390 to 750 nm, and its place is only rough.", "r²SCAN misplaces the f levels of La, so the transitions from or to them are unreliable.", "The lowest plasmon is taken as the first energy at which ε₁ rises through zero with an ε₂ under 2, or under 5 if that zero is sharp. The strongest peak of energy loss can lie far higher. Over 8 eV ε₁ often grazes zero, so the plasmon can be many eV wide, and another zero could have counted. Its energy hasn't been tested against measurement."], "structure": {"cell": {"a": 5.936, "c": 3.277}, "sites": [["La", "1a", 0, 0, 0], ["Ru", "3g", 0.5, 0, 0.5], ["Si", "2c", "1/3", "2/3", 0]], "relaxed_in": "r²SCAN", "starting_structure": "a calculated one from the Materials Project"}, "values": {"unscreened_plasma_energy_of_free_electrons_eV": 2.45, "least_unscreened_plasma_energy_over_polarisations_eV": 1.92, "polarisation_of_plasmon_and_onset": "along c", "lowest_plasmon_eV": 15.89, "interband_onset_eV": null, "reflectance_percent": {"450 nm": 49, "550 nm": 46, "633 nm": 49, "650 nm": 49}, "permittivity_at_633_nm": {"ε1": 7.5, "ε2": 20}, "dip_in_reflectance": {"wavelength_nm": 520, "reflectance_percent": 45}, "interband_ε2": {"0.5 eV": 28, "0.75 eV": 45, "1 eV": 27, "1.25 eV": 13, "1.5 eV": 14, "2 eV": 19, "3 eV": 15, "5 eV": 7.9}, "colour_CIELAB": {"L*": 74, "a*": 3, "b*": -1, "C*": 4}, "sunlight_absorbed_by_an_opaque_piece_percent": 50, "daylight_through_a_10_nm_film_percent": 25, "width_of_hyperbolic_range_eV": 0.0, "absorption_of_a_small_sphere_in_water_um2_per_um3": {"400 to 700 nm": 12, "700 to 1350 nm": 5.2}, "mean_interband_ε2_from_800_to_2500_nm": 26}, "ground_state": {"method": "r²SCAN", "program": "dft", "energy_above_hull_meV_per_atom": 94, "magnetic_order": "none"}, "notes_on_the_results": {"notes": ["The free electrons' plasma energy is 2.45 eV (1.9 across c and 3.3 along c). The plasmon is given for light polarised along c, where the crystal conducts best. That polarisation's ε₁ first rises through zero at 0.49 eV, but with an ε₂ of 25 that is too damped to count as a plasmon. The lowest zero that is sharp, or has little loss, is the plasmon at 15.89 eV.", "Up to 8 eV, the mean ε₂ of the transitions between bands has local peaks of 45 at 0.8 eV, 22 at 1.8 eV and 9.3 at 6.7 eV. For light polarised along c, the ε₂ of the transitions between bands is already over 1 at 0.3 eV, the lowest energy that is looked at, so no onset is given. A clear window, in which it stays under 1 just above the plasmon, is looked for only where the plasmon lies under 5 eV.", "At 633 nm, by axis, ε is 11 + 16i across c and 1.4 + 28i along c. Depending on the polarisation, it reflects 44% across c and 58% along c, a contrast of 14 points.", "Between 0.5 and 5 eV, a small sphere of it in water absorbs with its most prominent peak at 1.20 eV, where its cross-section for each volume is 7.2 μm² per μm³ and ε is 2.3 + 15i for the polarisation that absorbs most. By 5 eV that cross-section has risen further, to 45. The sphere's plasmon needs ε₁ near −3.5 and a small ε₂.", "From 6.72 eV to 7.88 eV, ε₁ is negative for one polarisation and positive for another, and that is the widest of several such stretches. But to count as hyperbolic it has to be larger in size than ε₂ in both, and no such range is 0.05 eV wide. Within that stretch it comes nearest at 7.32 eV, where ε is 2.3 + 7.2i across c and −2.8 + 7.5i along c."]}, "run_times": {"this_property": ["r²SCAN single point with independent-particle optics (6 atoms, 832 k-points, 58 empty bands): 14 min on 4 vCPUs (AMD EPYC)."]}}